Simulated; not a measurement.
{"formula": "NbNi3", "space_group": "Pmmn", "property": "relaxed structure and ground state", "method": {"name": "OFR2", "program": "VASP 6.6.1", "in_general": "The crystal is relaxed with density functional theory in VASP, a plane-wave PAW code, using OFR2, a meta-GGA functional that takes the density's Laplacian in place of the orbitals' kinetic energy, with spin. DFT starts from a learned potential's guess (PET-MAD or PET-OMat) where that lies near the starting structure, and from the starting structure too where the guess goes far. A few collinear magnetic orders are tried wherever a moment survives, and the relaxation keeps the starting symmetry unless such an order lowers it. All this is at 0 K, for perfectly ordered crystals, without zero-point energy, spin–orbit coupling, a Hubbard U or long-range dispersion forces. VASP gives the energies, forces and stresses, and our own optimiser moves the atoms and the cell, with the stress corrected for the finite cutoff. In our tests 14 of 17 magnets with up to four atoms gave a result, for 4 to 38 core-hours each, and most larger ones hadn't after three hours on 16 CPUs. Its stress missed its energy's slope by enough to move the volumes of elemental H, Mn and Fe by 4 to 5%, and its forces on Zr were noisy by up to 0.08 eV/Å. Two elements that it doesn't take here converged in it to energies that seem too low by over 0.1 eV per atom, and a compound could do the same.", "caveats": ["In our tests this functional took one or more elements, which it isn't run on, to energies that seem too low by over 0.1 eV per atom. A compound could do the same."]}, "values": {"volume_Å3_per_atom": 11.95, "density_g_per_cm3": 9.35, "formation_energy_eV_per_atom": -0.318, "band_gap_eV": 0.0, "magnetic_order": "none"}, "structure": {"origin_choice": 2, "cell": {"a": 4.201, "b": 5.054, "c": 4.501}, "sites": [["Nb", "2a", 0.25, 0.25, 0.1509], ["Ni", "2b", 0.25, 0.75, 0.1835], ["Ni", "4e", 0.25, 0.0009, 0.6584]], "relaxed_in": "OFR2", "starting_structure": "a measured one from the Crystallography Open Database", "before_relaxation": {"space_group": "Pmmn", "origin_choice": 2, "cell": {"a": 4.25, "b": 5.11, "c": 4.54}, "sites": [["Nb", "2a", 0.25, 0.25, 0.167], ["Ni", "2b", 0.25, 0.75, 0.167], ["Ni", "4e", 0.25, 0, 0.667]]}}, "measured": ["Measured at an unlisted temperature: a = 4.250 Å, b = 5.110 Å and c = 4.540 Å (Zhurnal Neorganicheskoi Khimii 3, 1626, 1958; COD 1522733). The relaxed volume is 3.1% smaller. In the measured cell, the relaxed fractional coordinates put every atom within 0.08 Å of its measured place."], "notes_on_the_results": {"notes": ["Relaxed NbNi₃: space group Pmmn, 8 atoms in the primitive cell, 11.95 Å³ per atom, 9.35 g/cm³", "Neighbours: Nb has 12 Ni at 2.53 to 2.61 Å [anticuboctahedron]. Ni1 has 8 Ni (2 at 2.49, 4 at 2.55 and 2 at 2.68 Å) and 4 Nb (2 at 2.53 and 2 at 2.58 Å) [anticuboctahedron]. Ni2 has 8 Ni at 2.49 to 2.68 Å and 4 Nb (1 at 2.55, 2 at 2.60 and 1 at 2.61 Å) [anticuboctahedron]. The shortest Nb–Nb distance is 3.56 Å.", "Formation energy: −0.318 eV per atom, from bcc Nb (space group Im-3m) and ferromagnetic fcc Ni (space group Fm-3m).", "Magnetism: no moments. No lower state came from starting with parallel or opposed spins.", "Band gap (OFR2): none, so it is a metal. The density of states at the Fermi level, averaged over about 0.1 eV, is 0.65 per eV per atom."]}, "run_times": {"this_calculation": ["VASP, OFR2 single point, 2 runs (8 atoms, light settings): 17 min (240 k-points) and 24 min (48 k-points, spin-polarised) on 4 vCPUs (AMD EPYC).", "VASP, OFR2 single point, 10 runs: from 11 min (8 atoms, 240 k-points, spin-polarised, light settings) to 51 min (16 atoms, 120 k-points, spin-polarised, light settings) on 16 vCPUs, summing to 3.1 h.", "The learned potential PET-OMat, finite-difference Hessian to precondition DFT's relaxation, 2 runs (8 atoms): 8 to 13 s each on 4 vCPUs.", "VASP, OFR2 relaxation, 2 runs (8 atoms, 3 steps): 9.6 min (200 k-points) and 24 min (490 k-points) on 16 vCPUs.", "VASP, OFR2 single point with band energies (8 atoms, 490 k-points, bands at 220 k-points): 18 min on 16 vCPUs (AMD EPYC).", "Together these used 66 vCPU-hours."]}}